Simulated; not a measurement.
{"formula": "SbAs2P", "space_group": "Pm", "property": "plasma frequency and Fermi velocity", "method": {"name": "r²SCAN+rVV10", "program": "The DFT code and BoltzTraP2 26.3.1", "known_error": "In our tests on 28 metals, its plasma frequencies missed the measured ones by 13% in the median and were mostly too high, most of all in the magnets Fe and FeSn, at 1.7 and 2.6 times the measured."}, "notes": ["BoltzTraP2 interpolated the bands from 4150 irreducible k-points. The sums over the Fermi surface are at 300 K, without spin–orbit coupling. The plasma frequency is Drude's, unscreened. All electrons are taken to have one mean free path λ, which isn't calculated. Correlations that make electrons heavier are left out."], "caution": "Some of these results are doubtful; see the notes after them.", "values": {"plasma_frequency_eV": 1.45, "rms_fermi_velocity_1e5_m_per_s": 4.52, "resistivity_times_mean_free_path_1e-16_ohm_m2": 112, "lowest_plasma_frequency_eV": 0.96, "highest_plasma_frequency_eV": 1.79, "resistivity_times_mean_free_path_along_best_axis_1e-16_ohm_m2": 78.7, "resistivity_times_mean_free_path_along_worst_axis_1e-16_ohm_m2": 217}, "structure": {"cell": {"a": 4.388, "b": 3.755, "c": 6.007, "beta": 105.59}, "sites": [["Sb", "1a", 0, 0, 0], ["As", "1a", 0.0346, 0, 0.5583], ["As", "1b", 0.4121, 0.5, 0.5507], ["P", "1b", 0.403, 0.5, 0.1535]], "relaxed_in": "r²SCAN+rVV10", "starting_structure": "a calculated one from the Alexandria database"}, "ground_state": {"method": "r²SCAN+rVV10", "program": "dft", "energy_above_hull_meV_per_atom": 88, "magnetic_order": "none"}, "notes_on_the_results": {"notes": ["The plasma frequency is 1.79 eV at 10° from a, 1.48 along b and 0.96 at 10° from the normal to the ab plane, with a root mean square of 1.45. On their own k-mesh, these sums have 0.094 states per eV and atom at the Fermi level.", "The resistivity times λ is 78.7 × 10⁻¹⁶ Ω m² at 13° from a, 105 along b and 217 at 13° from the normal to the ab plane, with a harmonic mean of 112.", "In this method it has few carriers, whose number rests on a slight overlap of the bands, so these figures are only rough."]}, "run_times": {"this_property": ["r²SCAN+rVV10 single point with band energies (4 atoms, 486 k-points, bands at 224 k-points): 20 s on 4 vCPUs (Intel Xeon).", "r²SCAN+rVV10 single point with band energies, 7 runs (4 atoms, 486 k-points): from 6 s (bands at 320 k-points) to 36 s (bands at 2,075 k-points) on 16 vCPUs, summing to 2.5 min.", "BoltzTraP2, band interpolation and Boltzmann transport, 3 runs (4 atoms, 3 bands): from 6 s (224 irreducible k-points) to 12 s (1,494 irreducible k-points) on 4 vCPUs (AMD EPYC), summing to 25 s.", "BoltzTraP2, band interpolation and Boltzmann transport (4 atoms, 3 bands, 4,150 irreducible k-points): 38 s on 32 vCPUs (Intel Xeon).", "Together these used 62 vCPU-minutes."]}}